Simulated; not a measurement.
{"formula": "Zr2Pd9Ga", "space_group": "P4/mmm", "property": "Bader charges", "method": {"name": "r²SCAN, with Bader's analysis of the density", "program": "our DFT code", "known_error": "In our tests on over 100 crystals, our DFT code's and VASP's mean charges of an element differed by 0.01 e in the median, and by about 0.3 e at most, in perchlorates, where our DFT code's match a calculation with all the electrons."}, "notes": ["Sites are numbered by element in the order of the structure's list, and are given only where an element's atoms differ by 0.05 e or more.", "A Bader charge is not an oxidation state: in a salt it's usually smaller, and in an alloy it also counts how the atoms share the space.", "Our own script averages the atoms' charges, and gives any maximum of the density on a bond between two like atoms of a non-metal or metalloid to those atoms.", "Electrons between the atoms, as in an electride, count as an atom's unless the density has a maximum there."], "structure": {"cell": {"a": 3.975, "c": 11.815}, "sites": [["Zr", "2g", 0, 0, 0.3268], ["Pd", "1c", 0.5, 0.5, 0], ["Pd", "2e", 0, 0.5, 0.5], ["Pd", "2h", 0.5, 0.5, 0.3306], ["Pd", "4i", 0, 0.5, 0.1619], ["Ga", "1a", 0, 0, 0]], "relaxed_in": "r²SCAN", "starting_structure": "a calculated one from the Alexandria database"}, "values": {"mean_charges_e": {"Zr": 1.82, "Pd": -0.48, "Ga": 0.65}, "charges_of_unlike_sites_e": {"Pd1": -0.26, "Pd2": -0.57, "Pd3": -0.58, "Pd4": -0.43}, "mean_basin_volumes_Å3": {"Zr": 12.3, "Pd": 16.6, "Ga": 12.5}}, "ground_state": {"method": "r²SCAN", "program": "our DFT code", "energy_above_hull_meV_per_atom": 0, "magnetic_order": "none"}, "run_times": {"this_property": ["Our DFT code, r²SCAN single point with Bader charges (12 atoms, 486 k-points): 36 s on 4 vCPUs (AMD EPYC)."]}}